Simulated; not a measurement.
{"formula": "Ag2SnSeS2", "space_group": "Cmc2_1", "property": "point defect", "of": {"defect": "Sb on Sn's site"}, "method": {"name": "HSE06 supercell at one k-point, with the atoms held where r²SCAN+rVV10 left them after a search in PBEsol, and corrected for its size", "program": "VASP 6.6.1, with our DFT code for the band gap and the permittivities, and pydefect 0.10.1 for the correction"}, "notes": ["Charges from +1 to −1 were calculated, in a supercell of 48 atoms whose images lie 9.9 Å apart. There, at one mean-value k-point, away from Γ, VASP relaxed twelve defect structures with PBEsol, and then, with r²SCAN+rVV10, the best at each charge that the defect held. A relaxation stops, often at its first step in the second functional, once it is predicted to gain under 4 meV more in the first or 8 meV in the second, and that gain is counted. One that runs out of steps may have up to 50 meV left. The size correction (after Kumagai and Oba) uses a static permittivity of 9.7 to 12.4 by axis, from our DFT code's perturbation theory with r²SCAN. That functional gives this crystal a direct gap of only 0.46 eV, so the permittivity is a rough one, from a coarse k-mesh that avoids the points of high symmetry.", "VASP then ran HSE06 on three of the defect's structures and on the perfect cell, with the atoms held. Those are the states that were stable in r²SCAN or might become so, and the hybrid hasn't tested any other charge. The valence-band top is the perfect cell's highest level, moved by r²SCAN's step from its k-point to the true top, and the gap of 1.0 eV is HSE06's by our DFT code. These values leave out spin–orbit coupling, which hardly changes the ground state's gap.", "Only the nearest neighbours are listed, so longer bonds may be left out.", "The remaining notes are on the crystal's structure and ground state.", "r²SCAN+rVV10 puts Cu's and Ag's filled d levels too high, so such a compound's gap is typically 0.6 to 1.1 eV too narrow, and can close."], "values": {"host_band_gap_eV": 1.04, "stable_charges": [1, -1], "further_charges_may_be_stable": true, "transition_levels": [{"charges": "+1/-1", "above_valence_band_eV": 0.58, "below_conduction_band_eV": 0.46}]}, "structure": {"cell": {"a": 12.276, "b": 7.176, "c": 6.844}, "sites": [["Ag", "8b", 0.174, 0.1447, 0], ["Sn", "4a", 0, 0.3287, 0.4623], ["Se", "4a", 0, 0.3275, 0.8449], ["S", "8b", 0.164, 0.1797, 0.3644]], "relaxed_in": "r²SCAN+rVV10", "starting_structure": "a calculated one from the Alexandria database"}, "ground_state": {"method": "r²SCAN+rVV10", "program": "our DFT code", "energy_above_hull_meV_per_atom": 40, "magnetic_order": "none"}, "repeats": [{"of": "the study of a defect in HSE06", "report": ["Our DFT code repeated one HSE06 run for each charge that counts, on the structure that was picked from VASP's runs, with its own PAW files. Counting from the valence-band top, it has (+1/−1) at 0.57 eV (0.58 eV). VASP's values are in brackets. The gap, the step from the supercell's k-point to the true valence-band top and the permittivity weren't repeated. Our DFT code's orbitals weren't examined, so VASP's runs decide which states count."], "run_times": {"this_calculation": ["Our DFT code, HSE06 single point, 4 runs (48 atoms, 1 k-point): from 44 s (charged cell) to 3.8 min (spin-polarised) on 16 vCPUs, summing to 8.0 min.", "pydefect, finite-size charge corrections, 2 runs: 2 s each on 4 vCPUs (AMD EPYC).", "Our DFT code, r²SCAN+rVV10 single point with band energies (12 atoms, 64 k-points, bands at 26 k-points): 50 s on 4 vCPUs (Intel Xeon).", "Together these used 2.2 vCPU-hours."]}}], "notes_on_the_results": {"notes": ["As the Fermi level rises through the gap, the defect's charge goes from +1 to −1. (+1/−1) lies 0.58 eV above the valence-band top and 0.46 eV below the conduction-band bottom. It takes more than one electron at once, but there the charge 0 lies 0.01 eV higher, so near that a negative U isn't shown.", "Counting from the valence-band top, the study from r²SCAN+rVV10's energies, in the same gap, has (+1/0) at 0.53 eV; (0/−1) at 0.55 eV.", "At a charge of +1, it has 2 S at 2.37 Å and 2 Se at 2.60 to 2.64 Å, where Sn had 2 S at 2.38 Å and 2 Se at 2.61 Å. At a charge of −1, it has 2 S at 2.43 Å and 1 Se at 2.67 Å, where Sn had 2 S at 2.38 Å and 2 Se at 2.61 Å (of which 1 Se is now 3.36 Å away), and one Se atom has moved 1.0 Å away from the defect's site."], "on_the_method": {"known_error": "Twenty donors' levels were 0.13 eV from measured ones on average, but the eight deeper than 0.1 eV were 0.3 off and the worst 1.2."}}, "run_times": {"this_property": ["Our DFT code, r²SCAN single point, 2 runs (12 atoms): 15 s (36 k-points) and 34 s (128 k-points) on 4 vCPUs (AMD EPYC).", "Our DFT code, r²SCAN single point with band energies (12 atoms, 96 k-points, bands at 92 k-points): 16 s on 16 vCPUs (AMD EPYC).", "Our DFT code, r²SCAN single point with band energies (12 atoms, 96 k-points, bands at 4 k-points): 20 s on 4 vCPUs (AMD EPYC).", "Our DFT code, HSE06 single point with band energies (12 atoms, 64 k-points, bands at 1 k-point): 2.4 min on 16 vCPUs (Intel Xeon).", "Our DFT code, r²SCAN single point with band energies (12 atoms, 64 k-points, bands at 4 k-points): 34 s on 4 vCPUs (Intel Xeon).", "Our DFT code, r²SCAN DFPT permittivity and Born charges with their ground state (12 atoms, 36 k-points): 4.0 min on 16 vCPUs (Intel Xeon).", "Our DFT code, r²SCAN DFPT Γ-point phonons with their ground state (12 atoms, 36 k-points): 17 min on 16 vCPUs (Intel Xeon).", "pydefect, finite-size charge corrections, 13 runs: 2 to 3 s each on 4 vCPUs, summing to 34 s.", "Its runs, timed or not, include those on the perfect crystal, and the semilocal search for the defect's structures."]}}